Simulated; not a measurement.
{"formula": "SrPu2H8", "space_group": "C2/m", "property": "relaxed structure and formation energy", "method": {"name": "r²SCAN", "program": "dft", "known_error": "On compounds of Pa to Cm in our tests, with or without rVV10, it missed over 50 measured formation enthalpies by 0.07 to 0.08 eV per atom and 147 volumes by 2.2% on average."}, "notes": ["A learned potential took the relaxation's first steps, and DFT finished it. No distortion of lower symmetry was looked for, except any that an order of spins or orbitals brings, so the crystal may be unstable against one.", "The values with spin–orbit coupling rest on a further run, with no atom moved and the spins started along c. All the others leave it out. With Pa to Cm we haven't tested the coupling's effect on the formation energy against measurement, and it can differ much between functionals and between programs.", "The hull is built from a list of measured and predicted phases of these elements, in the same method. Most of those were relaxed by a learned potential and then loosely by DFT, which in a few left the potential's cell as it was.", "In our tests the cohesive energies of Th to Cm missed by up to 1 eV per atom.", "The density takes Pu's mass number as 244.", "The formation energy leaves out zero-point energy, which matters with so much hydrogen.", "A label such as H1 counts that element's sites, in the structure's order.", "Our list of phases has no other structure of this formula, so none was compared.", "A partly filled 5f shell has several states in r²SCAN, and a calculation can end in one that is up to 0.1 eV per atom above the lowest, with another gap and another ranking of the magnetic orders. An order of the 5f electrons can distort a crystal far more here than it really does: in our tests it strained a cubic one by 3.5%.", "The moments on plutonium are the spins alone, without the orbital moment, which opposes the spin and is usually as large or larger. The real moments on plutonium, and their order, may be quite different, or they may vanish. With five 5f electrons plutonium's real moment is about 1 μB at most, and with six it is zero, so a larger spin here doesn't mean a larger real moment.", "Plutonium has no stable isotope, so this crystal is radioactive.", "With spin–orbit coupling a gap in r²SCAN is usually too narrow, so it needn't be nearer the real one than the gap without.", "r²SCAN can choose the wrong magnetic order, or give one to a crystal that really has none."], "caution": "Some of these results are doubtful; see the notes after them.", "structure": {"cell": {"a": 12.599, "b": 3.784, "c": 5.584, "beta": 115.35}, "sites": [["Sr", "2a", 0, 0, 0], ["Pu", "4i", 0.3199, 0, 0.3374], ["H", "4i", 0.1566, 0, 0.4331], ["H", "4i", 0.1704, 0, 0.8993], ["H", "4i", 0.3215, 0, 0.7691], ["H", "4i", 0.4958, 0, 0.2957]], "relaxed_in": "r²SCAN", "before_relaxation": {"source": "a guess, made by putting other elements into a known structure and scaling its cell", "space_group": "Immm", "cell": {"a": 3.938, "b": 5.314, "c": 11.797}, "sites": [["Sr", "2a", 0, 0, 0], ["Pu", "4i", 0, 0, 0.3217], ["H", "4h", 0, 0.2184, 0.5], ["H", "4j", 0.5, 0, 0.1855], ["H", "8l", 0, 0.2657, 0.1572]]}}, "values": {"formation_energy_eV_per_atom": -0.602, "energy_above_hull_meV_per_atom": 8, "cohesive_energy_eV_per_atom": 3.05, "band_gap_eV": 0.88, "gap_is_direct": false, "least_direct_gap_eV": 0.93, "density_g_per_cm3": 8.06, "volume_Å3_per_atom": 10.94, "magnetic_order": "antiferromagnetic", "kind_of_order_is_decided_in_this_method": true, "net_moment_μB_per_formula_unit": 0.0, "formation_energy_with_spin_orbit_eV_per_atom": -0.595, "band_gap_with_spin_orbit_eV": 0.65, "dimensions_of_bonding": 3, "is_polar": false, "nearest_neighbours_Å": {"H–H": 2.12, "Pu–H": 2.23, "Sr–H": 2.38}, "neighbours": {"Sr": "12 H at 2.38 to 2.80 Å [distorted SrH₁₂ cuboctahedron]", "Pu": "11 H at 2.23 to 2.49 Å", "H1": "1 H at 2.12 Å, 3 Pu (2 at 2.23 and 1 at 2.34 Å) and 1 Sr at 2.38 Å", "H2": "1 H at 2.31 Å, 3 Pu (2 at 2.34 and 1 at 2.36 Å) and 1 Sr at 2.44 Å", "H3": "1 H at 2.12 Å, 3 Pu (1 at 2.40 and 2 at 2.49 Å) and 2 Sr at 2.80 Å", "H4": "1 H at 2.24 Å, 2 Pu at 2.33 and 2.35 Å and 2 Sr at 2.53 Å"}, "shortest_distances_of_other_pairs_Å": {"Pu–Pu": 3.57, "Sr–Pu": 3.65, "Sr–Sr": 3.78}, "lowest_mixture_of_other_formulas": [{"formula": "PuH3", "space_group": "P6_3/mmc", "share_of_atoms": 0.727, "formation_energy_eV_per_atom": -0.592, "structure_is_from": "the Materials Project"}, {"formula": "SrH2", "space_group": "Pnma", "share_of_atoms": 0.273, "formation_energy_eV_per_atom": -0.661, "structure_is_from": "the Materials Project"}], "energy_above_that_mixture_meV_per_atom": 8}, "notes_on_the_results": {"notes": ["The crystal's relaxation began in space group Immm with 11 atoms in the primitive cell, and didn't keep that symmetry.", "Through its 12 H, Sr shares faces with 2 Sr and 6 Pu, edges with 4 Pu, and corners with 4 Pu. Through its 11 H, Pu shares faces with 3 Sr and 4 Pu, edges with 2 Sr and 3 Pu, and corners with 2 Sr.", "The formation energy is relative to fcc Sr (ferromagnetic in r²SCAN, unlike the real metal; the moments lower that metal by about 8 meV per Sr atom), distorted δ-Pu (not its usual form, antiferromagnetic in r²SCAN, unlike the real metal) and H₂ molecules.", "Against the structure on which the magnetic orders were first compared, the lowest one's relaxation strains the crystal by up to 4.5% and shifts atoms by up to 0.28 Å.", "The band gap is indirect, from a point near k = (0.05, 0.32, −0.5) to a point near k = (1, 0.31, 0). The least direct gap lies at the zone-boundary point k = (0.5, 0.5, −0.5). r²SCAN puts the filled 5f levels of plutonium too high and the empty ones too low, so the real gap may be much wider than r²SCAN's. Here k is in the reciprocal axes of the conventional cell."]}, "run_times": {"relaxation_and_ground_state": ["The learned potential PET-OMat, first guess at the structure, which DFT may not use (11 atoms): 9 s on 4 vCPUs (AMD EPYC).", "r²SCAN single point, 2 runs (11 atoms, spin-polarised): 29 s (72 k-points) and 92 s (320 k-points) on 4 vCPUs (Intel Xeon).", "r²SCAN single point, 23 runs (spin-polarised): from 10 s (11 atoms, 432 k-points, light settings) to 8.8 min (44 atoms, 256 k-points) on 16 vCPUs, summing to 37 min.", "r²SCAN relaxation, 9 runs (spin-polarised): from 47 s (11 atoms, 144 k-points, 7 steps) to 16 min (44 atoms, 120 k-points, 14 steps) on 16 vCPUs, summing to 54 min.", "r²SCAN single point with band energies, 2 runs (11 atoms, 320 k-points, spin-polarised): 38 s (bands at 63 k-points) and 46 s (bands at 280 k-points) on 16 vCPUs (Intel Xeon).", "r²SCAN single point with band energies (11 atoms, 120 k-points, bands at 12 k-points, spin-polarised): 59 s on 4 vCPUs (Intel Xeon).", "r²SCAN+SOC single point with band energies, 2 runs (11 atoms, 120 k-points): 87 s (bands at 12 k-points) and 2.4 min (with a search for the band edges over many further k-points) on 16 vCPUs (Intel Xeon).", "Together these used 26 vCPU-hours."]}}